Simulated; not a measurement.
{"formula": "KMn(CN)3", "space_group": "P2_1/c", "property": "surface energy and band edges", "of": {"face": "(0 1 0)", "termination": "N (out of CN), with N at 0.82 Å, C at 0.97 Å, C (out of CN) at 1.50 Å and K at 2.03 Å beneath it as cut"}, "method": {"name": "r²SCAN on a slab", "program": "dft"}, "notes": ["The cut isn't flat, but goes round some atoms.", "The slab is bare and stoichiometric. A learned potential (PET-OMat) chose its cut and starting positions, from which r²SCAN relaxed it.", "The remaining notes are on the crystal's structure and ground state.", "r²SCAN can choose the wrong magnetic order, or give one to a crystal that really has none."], "caution": "Some of these results are doubtful; see the notes after them.", "structure": {"cell": {"a": 6.777, "b": 7.376, "c": 11.997, "beta": 123.34}, "sites": [["K", "4e", 0.2178, 0.0769, 0.7447], ["Mn", "2a", 0, 0, 0], ["Mn", "2d", 0.5, 0, 0.5], ["C", "4e", 0.2384, 0.1485, 0.4646], ["C", "4e", 0.3182, 0.7202, 0.9611], ["C", "4e", 0.3836, 0.0179, 0.3137], ["N", "4e", 0.0807, 0.2414, 0.4434], ["N", "4e", 0.205, 0.648, 0.4378], ["N", "4e", 0.3122, 0.032, 0.2002]], "relaxed_in": "r²SCAN", "starting_structure": "a measured one from the Crystallography Open Database", "slab": {"atoms": 64, "thickness_A": 14.8, "surface_cell": {"a": 6.78, "b": 10.02, "gamma": 91.0}}}, "values": {"surface_energy_J_per_m2": null, "ionisation_energy_eV": null, "electron_affinity_eV": null}, "ground_state": {"method": "r²SCAN", "program": "dft", "energy_above_hull_meV_per_atom": 138, "magnetic_order": "ferrimagnetic", "kind_of_order_is_decided_in_this_method": false}, "notes_on_the_results": {"notes": ["More than 3.5 Å below the face, neighbouring atoms move 0.6 Å against each other as the slab relaxes, so it may no longer be a piece of this crystal. So its figures are unreliable, and none is given as a value.", "The cut breaks 8.8 K–N (2.89 to 3.28 Å), 5.9 K–C (3.14 to 3.27 Å) and 5.9 Mn–N (2.19 to 2.20 Å) bonds per nm², besides 5.9 K–C (3.49 to 3.52 Å) contacts, for the two new faces together.", "The remaining notes are on the crystal's structure and ground state.", "The magnetic order is undecided, since the lowest states are too close to rank with confidence.", "Against the structure on which the magnetic orders were first compared, the lowest one's relaxation strains the crystal by up to 3.0% and shifts atoms by up to 0.08 Å.", "Calculated moments can open a gap as narrow as this crystal's in one that is really a metal, as r²SCAN's do in TaSe₂, though a real gap may also be wider."], "on_the_method": {"known_error": "None applies, since it gives no value."}}, "run_times": {"this_property": ["The learned potential PET-OMat, first guess at the structure, which DFT may not use (32 atoms): 13 s on 4 vCPUs (AMD EPYC).", "The learned potential PET-OMat, screening and relaxations of candidate slabs, 5 runs: from 3.1 min (at most 96 atoms, 1 face) to 11 min (at most 96 atoms, 12 faces) on 16 vCPUs, summing to 27 min.", "r²SCAN relaxation in a fixed cell, 6 runs (spin-polarised, cell with vacuum): from 71 s (64 atoms, 9 k-points, 7 steps) to 10 min (96 atoms, 6 k-points, 6 steps) on 16 vCPUs, summing to 28 min.", "r²SCAN single point, 10 runs (spin-polarised): from 44 s (32 atoms, 72 k-points) to 22 min (160 atoms, 9 k-points, cell with vacuum) on 16 vCPUs, summing to 81 min.", "r²SCAN single point, 2 runs (160 atoms, 30 k-points, spin-polarised, cell with vacuum): 12 to 30 min each on 32 vCPUs.", "r²SCAN single point with band energies, 2 runs (32 atoms, bands at 1 k-point, spin-polarised): 15 s (18 k-points) and 21 s (40 k-points) on 16 vCPUs (Intel Xeon).", "HSE06 single point with band energies (32 atoms, 18 k-points, bands at 5 k-points, spin-polarised): 69 s on 16 vCPUs (AMD EPYC).", "Together these used 59 vCPU-hours.", "These runs were for 4 cuts of its faces together."]}}